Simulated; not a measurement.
{"formula": "Ca2ScAlSe5", "space_group": "Cmc2_1", "property": "infrared spectrum", "method": {"name": "r²SCAN, from the harmonic vibrations at Γ and the Born charges", "program": "dft", "known_error": "In our tests of r²SCAN on 200 measured infrared and Raman lines of 41 crystals, half of the frequencies were within 1.6% and nine in ten within 7%, soft ones worst, but no intensity was compared with a measurement."}, "notes": ["By symmetry, the optical modes are 9A2, seen in Raman spectra alone; and 17A1 + 8B1 + 17B2, seen in both Raman and infrared spectra.", "Only a few kinds of bond are examined in naming a mode's motion, so it may also stretch others.", "The lines are at their harmonic, transverse frequencies. Stability away from Γ wasn't calculated. Intensities are areas, averaged over directions and for a mole of the formula as it's written. A relative one has the largest as 100, and is null where symmetry forbids the line. Brackets give the direction of the field that is absorbed. Only the main shares of the kinetic energy are given.", "The remaining notes are on the crystal's structure and ground state.", "The gap in r²SCAN is typically 20 to 30% too narrow, by our tests."], "values": {"infrared_active_lines": 42, "strongest_line_cm-1": 179, "its_intensity_km_per_mol": 813, "total_intensity_km_per_mol": 3509, "highest_polar_longitudinal_frequency_cm-1": 440, "lines": [{"frequency_cm-1": 46, "symmetry": "A1 (∥ c)", "relative_intensity": 4, "raman_active": true, "kinetic_energy": "Se 70%, Ca 18%"}, {"frequency_cm-1": 53, "symmetry": "A2", "relative_intensity": null, "raman_active": true, "kinetic_energy": "Se 74%"}, {"frequency_cm-1": 62, "symmetry": "A1 (∥ c)", "relative_intensity": 0, "raman_active": true, "kinetic_energy": "Se 69%, Ca 21%"}, {"frequency_cm-1": 63, "symmetry": "B2 (∥ b)", "relative_intensity": 5, "raman_active": true, "kinetic_energy": "Ca 54%, Se 43%"}, {"frequency_cm-1": 68, "symmetry": "A1 (∥ c)", "relative_intensity": 4, "raman_active": true, "kinetic_energy": "Se 71%, Ca 20%"}, {"frequency_cm-1": 69, "symmetry": "B1 (∥ a)", "relative_intensity": 1, "raman_active": true, "kinetic_energy": "Se 81%"}, {"frequency_cm-1": 74, "symmetry": "A2", "relative_intensity": null, "raman_active": true, "kinetic_energy": "Se 78%"}, {"frequency_cm-1": 78, "symmetry": "B2 (∥ b)", "relative_intensity": 0, "raman_active": true, "kinetic_energy": "Se 71%, Sc 19%"}, {"frequency_cm-1": 83, "symmetry": "A2", "relative_intensity": null, "raman_active": true, "kinetic_energy": "Se 64%, Ca 33%"}, {"frequency_cm-1": 83, "symmetry": "A1 (∥ c)", "relative_intensity": 4, "raman_active": true, "kinetic_energy": "Se 67%, Ca 27%"}, {"frequency_cm-1": 84, "symmetry": "B2 (∥ b)", "relative_intensity": 3, "raman_active": true, "kinetic_energy": "Se 86%"}, {"frequency_cm-1": 89, "symmetry": "B1 (∥ a)", "relative_intensity": 0, "raman_active": true, "kinetic_energy": "Se 77%"}, {"frequency_cm-1": 102, "symmetry": "B2 (∥ b)", "relative_intensity": 4, "raman_active": true, "kinetic_energy": "Se 70%, Ca 21%"}, {"frequency_cm-1": 105, "symmetry": "A2", "relative_intensity": null, "raman_active": true, "kinetic_energy": "Se 79%"}, {"frequency_cm-1": 110, "symmetry": "B1 (∥ a)", "relative_intensity": 0, "raman_active": true, "kinetic_energy": "Se 83%"}, {"frequency_cm-1": 112, "symmetry": "A2", "relative_intensity": null, "raman_active": true, "kinetic_energy": "Se 90%"}, {"frequency_cm-1": 113, "symmetry": "B2 (∥ b)", "relative_intensity": 0, "raman_active": true, "kinetic_energy": "Se 62%, Ca 27%"}, {"frequency_cm-1": 114, "symmetry": "A1 (∥ c)", "relative_intensity": 1, "raman_active": true, "kinetic_energy": "Se 56%, Ca 34%"}, {"frequency_cm-1": 120, "symmetry": "B2 (∥ b)", "relative_intensity": 1, "raman_active": true, "kinetic_energy": "Se 85%"}, {"frequency_cm-1": 123, "symmetry": "B1 (∥ a)", "relative_intensity": 4, "raman_active": true, "kinetic_energy": "Se 80%, Ca 15%"}, {"frequency_cm-1": 128, "symmetry": "A1 (∥ c)", "relative_intensity": 0, "raman_active": true, "kinetic_energy": "Se 71%, Ca 19%"}, {"frequency_cm-1": 130, "symmetry": "B2 (∥ b)", "relative_intensity": 10, "raman_active": true, "kinetic_energy": "Ca 51%, Se 46%"}, {"frequency_cm-1": 134, "symmetry": "B1 (∥ a)", "relative_intensity": 0, "raman_active": true, "kinetic_energy": "Ca 76%, Se 18%"}, {"frequency_cm-1": 135, "symmetry": "A1 (∥ c)", "relative_intensity": 4, "raman_active": true, "kinetic_energy": "Se 71%, Ca 25%"}, {"frequency_cm-1": 143, "symmetry": "B2 (∥ b)", "relative_intensity": 0, "raman_active": true, "kinetic_energy": "Se 78%, Ca 20%"}, {"frequency_cm-1": 145, "symmetry": "A2", "relative_intensity": null, "raman_active": true, "kinetic_energy": "Ca 72%, Se 23%"}, {"frequency_cm-1": 146, "symmetry": "A1 (∥ c)", "relative_intensity": 0, "raman_active": true, "kinetic_energy": "Se 59%, Ca 38%"}, {"frequency_cm-1": 152, "symmetry": "A1 (∥ c)", "relative_intensity": 27, "raman_active": true, "kinetic_energy": "Ca 58%, Se 40%"}, {"frequency_cm-1": 153, "symmetry": "B2 (∥ b)", "relative_intensity": 41, "raman_active": true, "kinetic_energy": "Se 53%, Ca 43%"}, {"frequency_cm-1": 156, "symmetry": "A2", "relative_intensity": null, "raman_active": true, "kinetic_energy": "Ca 61%, Se 37%"}, {"frequency_cm-1": 156, "symmetry": "B2 (∥ b)", "relative_intensity": 0, "raman_active": true, "kinetic_energy": "Se 71%, Ca 23%"}, {"frequency_cm-1": 159, "symmetry": "B1 (∥ a)", "relative_intensity": 21, "raman_active": true, "kinetic_energy": "Ca 60%, Se 34%"}, {"frequency_cm-1": 162, "symmetry": "A1 (∥ c)", "relative_intensity": 6, "raman_active": true, "kinetic_energy": "Se 75%, Ca 25%"}, {"frequency_cm-1": 167, "symmetry": "A1 (∥ c)", "relative_intensity": 15, "raman_active": true, "kinetic_energy": "Se 55%, Ca 37%"}, {"frequency_cm-1": 179, "symmetry": "B1 (∥ a)", "relative_intensity": 100, "raman_active": true, "kinetic_energy": "Sc 66%, Se 29%"}, {"frequency_cm-1": 181, "symmetry": "B2 (∥ b)", "relative_intensity": 3, "raman_active": true, "kinetic_energy": "Se 60%, Ca 38%"}, {"frequency_cm-1": 181, "symmetry": "A2", "relative_intensity": null, "raman_active": true, "kinetic_energy": "Sc 66%, Se 31%"}, {"frequency_cm-1": 189, "symmetry": "A1 (∥ c)", "relative_intensity": 12, "raman_active": true, "kinetic_energy": "Se 60%, Ca 39%"}, {"frequency_cm-1": 198, "symmetry": "B2 (∥ b)", "relative_intensity": 1, "raman_active": true, "kinetic_energy": "Se 97%"}, {"frequency_cm-1": 205, "symmetry": "A1 (∥ c)", "relative_intensity": 1, "raman_active": true, "kinetic_energy": "Se 95%"}, {"frequency_cm-1": 208, "symmetry": "B2 (∥ b)", "relative_intensity": 19, "raman_active": true, "kinetic_energy": "Ca 57%, Se 29%"}, {"frequency_cm-1": 244, "symmetry": "B2 (∥ b)", "relative_intensity": 24, "raman_active": true, "kinetic_energy": "Sc 61%, Ca 20%, Se 19%"}, {"frequency_cm-1": 245, "symmetry": "A1 (∥ c)", "relative_intensity": 0, "raman_active": true, "kinetic_energy": "Sc 70%, Se 17%"}, {"frequency_cm-1": 249, "symmetry": "A1 (∥ c)", "relative_intensity": 14, "raman_active": true, "kinetic_energy": "Sc 74%, Se 17%"}, {"frequency_cm-1": 263, "symmetry": "B2 (∥ b)", "relative_intensity": 5, "raman_active": true, "kinetic_energy": "Sc 62%, Se 22%"}, {"frequency_cm-1": 322, "symmetry": "A2", "relative_intensity": null, "raman_active": true, "kinetic_energy": "Al 76%, Se 24%", "motion": "stretches Al–Se"}, {"frequency_cm-1": 324, "symmetry": "B1 (∥ a)", "relative_intensity": 37, "raman_active": true, "kinetic_energy": "Al 76%, Se 24%", "motion": "stretches Al–Se"}, {"frequency_cm-1": 347, "symmetry": "A1 (∥ c)", "relative_intensity": 2, "raman_active": true, "kinetic_energy": "Al 74%, Se 20%", "motion": "stretches Al–Se"}, {"frequency_cm-1": 350, "symmetry": "B2 (∥ b)", "relative_intensity": 26, "raman_active": true, "kinetic_energy": "Al 67%, Se 19%", "motion": "stretches Al–Se"}, {"frequency_cm-1": 427, "symmetry": "A1 (∥ c)", "relative_intensity": 25, "raman_active": true, "kinetic_energy": "Al 84%", "motion": "stretches Al–Se"}, {"frequency_cm-1": 439, "symmetry": "B2 (∥ b)", "relative_intensity": 2, "raman_active": true, "kinetic_energy": "Al 82%, Se 16%", "motion": "stretches Al–Se"}]}, "structure": {"cell": {"a": 3.927, "b": 17.604, "c": 12.599}, "sites": [["Ca", "4a", 0, 0.1137, 0], ["Ca", "4a", 0, 0.1291, 0.351], ["Sc", "4a", 0, 0.2094, 0.6434], ["Al", "4a", 0, 0.4393, 0.2423], ["Se", "4a", 0, 0.0474, 0.6325], ["Se", "4a", 0, 0.2888, -0.0012], ["Se", "4a", 0, 0.309, 0.2967], ["Se", "4a", 0, 0.3573, 0.6699], ["Se", "4a", 0, 0.4977, 0.9044]], "relaxed_in": "r²SCAN", "starting_structure": "a calculated one from the Alexandria database"}, "ground_state": {"method": "r²SCAN", "program": "dft", "energy_above_hull_meV_per_atom": 34, "magnetic_order": "none"}, "notes_on_the_results": {"notes": ["The Born charges, as means over directions and each element's atoms, are 2.68 for Ca, 3.49 for Sc, 2.40 for Al and −2.25 for Se. A line's dipole needn't follow from the mean Born charges, since their principal values run from 2.62 to 4.44 for Sc and from −3.29 to −1.37 for Se."]}, "run_times": {"this_property": ["r²SCAN DFPT Γ-point phonons, permittivity and Born charges with their ground state (18 atoms, 40 k-points, further k-points of its own for the field's response): 4.9 min on 16 vCPUs (Intel Xeon)."]}}